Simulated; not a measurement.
{"formula": "BaPtO2", "space_group": "Cmcm", "property": "band gap under pressure", "method": {"name": "r²SCAN, from cells of slightly less and more volume with the shape and atoms relaxed, at 0 K", "program": "dft", "known_error": "In our tests of r²SCAN on nine mostly stiff crystals without moments, the gap's dE/d ln V was on average 1.0 eV from the measured one and its dE/dP 7 meV per GPa, though a soft crystal's error per GPa can be many times that."}, "notes": ["The slopes leave out spin–orbit coupling, which can change them."], "caution": "Some of these results are doubtful; see the notes after them.", "structure": {"cell": {"a": 5.78, "b": 9.085, "c": 5.567}, "sites": [["Ba", "4c", 0, 0.345, 0.25], ["Pt", "4a", 0, 0, 0], ["O", "8g", 0.2272, 0.0816, 0.25]], "relaxed_in": "r²SCAN", "starting_structure": "a calculated one from the Alexandria database"}, "values": {"gap_slope_with_pressure_meV_per_GPa": -145, "gap_slope_with_log_volume_eV": 8.69, "least_direct_gap_slope_with_log_volume_eV": 8.69, "hydrostatic_bulk_modulus_GPa": 59.7}, "ground_state": {"method": "r²SCAN", "program": "dft", "energy_above_hull_meV_per_atom": 75, "band_gap_eV": 1.09, "band_gap_with_spin_orbit_eV": 1.06, "magnetic_order": "none"}, "notes_on_the_results": {"notes": ["With 2% less and more volume (steps of 0.02 in ln V), and the shape and atoms relaxed, the pressure changes by +1.27 and −1.12 GPa, which is a bulk modulus of 59.7 GPa. Each 1% of volume changes a by 0.40%, b by 0.08% and c by 0.52%.", "The r²SCAN gap changes by −171 meV when squeezed and by +176 meV when stretched, so dE/d ln V is 8.69 eV and dE/dP is −145.5 meV per GPa.", "The gap stays direct, so the least direct gap has nearly the same slope.", "In this method a strain lowers the structure's energy, so it is mechanically unstable, and these results are for it with its symmetry kept.", "The remaining notes are on the crystal's structure and ground state.", "Another structure of this formula, one from our own calculations in space group Cmcm too but with its atoms arranged differently, lies 29 meV per atom below the crystal.", "In our tests on compounds of Rh, Ir, Pd, Pt or Au with oxygen or a halogen, so narrow a gap in r²SCAN was typically 45 to 65% narrower than HSE06's, which may itself be too wide."]}, "run_times": {"this_property": ["r²SCAN relaxation in a fixed cell, 6 runs (8 atoms, 256 k-points): from 7 s (1 step) to 9 s (3 steps) on 16 vCPUs (AMD EPYC), summing to 49 s.", "r²SCAN single point with band energies, 3 runs (8 atoms, bands at 32 k-points): from 11 s (60 k-points) to 12 s (180 k-points) on 4 vCPUs (AMD EPYC), summing to 34 s.", "Together these used 15 vCPU-minutes."]}}